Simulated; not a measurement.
{"formula": "Cu2In2SeS3", "space_group": "C2", "property": "doping limits", "method": {"name": "r²SCAN supercells of the charged native defects, at one k-point, corrected for their size, and set against HSE06's band edges", "program": "VASP 6.6.1, with our DFT code for the band edges and the permittivity, and pydefect 0.10.1 for the correction", "known_error": "Where two crystals' limits differed by 0.75 eV or more, the one with the lower value had reached the higher measured carrier density in 26 of 26 p-type pairs, mostly against three oxides, and 36 of 47 n-type ones, and in wide gaps the limits can be too hopeful by 0.7 eV or more."}, "notes": ["A limit is the Fermi level at which the first of these native defects costs nothing, and says nothing of whether a dopant dissolves or is shallow.", "The remaining notes are on the crystal's structure and ground state.", "r²SCAN puts Cu's and Ag's filled d levels too high, so such a compound's gap is typically 0.6 to 1.1 eV too narrow, and can close."], "values": {"host_band_gap_eV": 1.09, "p_type_limit_above_valence_band_eV": -0.15, "n_type_limit_below_conduction_band_eV": -0.23, "growth_for_these_limits": "the best for each doping"}, "structure": {"cell": {"a": 12.565, "b": 5.593, "c": 5.586, "beta": 116.28}, "sites": [["Cu", "4c", 0.1324, 0, 0.3984], ["In", "4c", 0.1263, 0.4805, 0.8717], ["Se", "2a", 0, 0.7727, 0], ["S", "2b", 0, 0.2086, 0.5], ["S", "4c", 0.25, 0.7368, 0.7243]], "relaxed_in": "r²SCAN", "starting_structure": "a calculated one from the Open Quantum Materials Database"}, "ground_state": {"method": "r²SCAN", "program": "our DFT code", "energy_above_hull_meV_per_atom": 3, "magnetic_order": "none"}, "notes_on_the_results": {"notes": ["The limits are from vacancies of Cu, In, Se and S; interstitial Cu, In, Se and S; the antisites S on Cu, S on In, Se on Cu, Se on In, Cu on S, Cu on Se, In on S, In on Se, In on Cu and Cu on In. Net charges are in brackets, with any spin. With its electrons paired, each is taken at its usual charges, or, if it has none, at growing charges of both signs, up to one that is too great for it, and beyond 4 only as far as its ions' full charges lead. Unpaired electrons are tried where one of those states has a level for them. A listed state needn't be the defect's stable one anywhere in the gap, and at a high charge may include carriers that the host traps beside it. The supercell has 48 atoms, and its images lie 10.5 Å apart. There, at one mean-value k-point, away from Γ, VASP relaxed 105 defect structures with PBEsol, and then, with r²SCAN, each defect's best at each charge that it held. A relaxation stops, often at its first step in the second functional, once it is predicted to gain under 4 meV more in the first or 8 meV in the second, and that gain is counted. One that runs out of steps may have up to 50 meV left. The size correction (after Kumagai and Oba) uses a static permittivity of 11.1 to 11.9 by axis, from our DFT code's perturbation theory with r²SCAN. That functional gives this crystal a direct gap of only 0.29 eV, so the permittivity is a rough one, from a coarse k-mesh that avoids the points of high symmetry.", "Aligned by the mean electrostatic potential, HSE06's valence-band top lies 0.66 eV below r²SCAN's, and its conduction-band bottom 0.12 eV above r²SCAN's, whose gap is 0.30 eV with the supercell's settings. The chemical potentials are bounded by the crystal's competing phases, calculated in our DFT code with r²SCAN at 0 K. Any lower form of its own formula is ignored. These energies put the crystal 3 meV per atom above its competing phases of other formulas, which is within the functional's error, so it is taken as level with them, which narrows the chemical potentials' range or fixes them.", "p-type limit: −0.15 eV, counted from the valence-band top into the gap, and so inside the band. Only with the Fermi level there would In on Cu (2+) cost nothing. By HSE06's edges that is too near the edge to tell whether p-type doping is hindered. This is with chemical potentials, counted from the elements at 0 K, of −0.48 eV for Cu, −1.75 eV for In, 0.00 eV for Se and −0.16 eV for S, in equilibrium with elemental Se, solid CuInS₂ from the Materials Project, solid CuInSe₂ from the Materials Project and solid Cu₂InS₃ from Alexandria. The limit depends on how stable solid Cu₂InS₃ really is, for which only a predicted structure was used.", "In that growth, with the Fermi level at the valence-band top, the formation energies, in the order in which the donors would pin it, are 0.29 eV for In on Cu (2+), 3.05 eV for interstitial In (3+), 1.13 eV for interstitial Cu (+), 1.31 eV for Se on In (+), 4.21 eV for In on Se (3+), 3.22 eV for interstitial In (2+, spin 1/2), 1.72 eV for Se on Cu (+), 5.70 eV for In on S (3+), 2.19 eV for S on Cu (+), 2.49 eV for Cu on Se (+), 5.10 eV for In on S (2+, spin 1/2), 3.26 eV for In on S (+), 3.51 eV for In on Se (+), 3.70 eV for interstitial In (+) and 3.80 eV for Cu on S (+). Where a defect costs more at a greater charge, by these energies it never takes that charge with the Fermi level in the gap. In on Cu (2+) has 3 S at 2.49 Å and 1 Se at 2.60 Å, where Cu had 3 S at 2.30 Å and 1 Se at 2.46 Å.", "n-type limit: −0.23 eV, counted from the conduction-band bottom into the gap, and so inside the band. Only with the Fermi level there would the Cu vacancy (−) and Cu on In (2−) cost nothing. By HSE06's edges that is too near the edge to tell whether n-type doping is hindered. This is with chemical potentials, counted from the elements at 0 K, of 0.00 eV for Cu, −0.75 eV for In, −0.74 eV for Se and −0.90 eV for S, in equilibrium with elemental Cu, solid CuInS₂ from the Materials Project and solid CuInSe₂ from the Materials Project.", "In that growth, with the Fermi level at the conduction-band bottom, the formation energies, in the order in which the acceptors would pin it, are 0.23 eV for the Cu vacancy (−), 0.46 eV for Cu on In (2−), 2.02 eV for the In vacancy (3−), 0.94 eV for Cu on In (−, spin 1/2), 1.99 eV for the S vacancy (2−), 2.35 eV for the In vacancy (2−, spin 1/2), 2.35 eV for the Se vacancy (2−), 3.79 eV for Cu on S (3−), 4.01 eV for Cu on Se (3−), 3.21 eV for Cu on Se (2−, spin 1/2), 1.82 eV for the Se vacancy (−, spin 1/2), 3.67 eV for interstitial S (2−), 4.18 eV for interstitial Se (2−), 2.15 eV for Cu on S (−), 2.30 eV for the S vacancy (−, spin 1/2), 2.49 eV for Cu on Se (−), 2.87 eV for In on S (−), 2.94 eV for In on Se (−), 3.01 eV for interstitial S (−, spin 1/2) and 3.52 eV for interstitial Se (−, spin 1/2). Where a defect costs more at a greater charge, by these energies it never takes that charge with the Fermi level in the gap. Around the Cu vacancy (−), its 3 nearest S (at first 2.30 Å away) move by under 0.05 Å on average, and its nearest Se (at first 2.46 Å away) moves about 0.1 Å inwards.", "The S vacancy (2+), the S vacancy (+), the Se vacancy (2+), the Se vacancy (+), S on Cu (3+), S on Cu (2+), S on In (3+), S on In (+), S on In (2+), Se on Cu (3+), Se on Cu (2+), Se on In (3+), Se on In (2+), Cu on S (3+), Cu on S (2+), Cu on Se (3+), Cu on Se (2+), In on S (5+), In on S (4+), In on Se (5+), In on Se (2+) and In on Se (4+) are left out, since each doesn't hold that charge here, and takes electrons from the valence band or from distant atoms. In on S (3−), In on S (2−), In on Se (3−) and In on Se (2−) are left out, since each doesn't hold that charge here, and gives electrons to the conduction band or to distant atoms. Whether a defect holds a charge was tested only in PBEsol or r²SCAN, so a state that is left out might be held with the Fermi level between r²SCAN's band edge and HSE06's. Both limits lie beyond r²SCAN's own band edges, so such a state could pin the Fermi level sooner. A hole or an electron in a wide orbital that is made of a band's own states is taken to move with that band's edge from r²SCAN to HSE06. The formation energies above include that change, which is 1.32 eV for Cu on S (+), 2.65 eV for In on S (3+), 1.99 eV for In on S (2+, spin 1/2), 1.32 eV for In on Se (3+), 0.66 eV for the S vacancy (−, spin 1/2), 0.12 eV for the Se vacancy (−, spin 1/2), 0.66 eV for the In vacancy (2−, spin 1/2) and 0.66 eV for Cu on In (−, spin 1/2)."]}, "run_times": {"this_property": ["Our DFT code, r²SCAN single point (8 atoms, 48 k-points): 8 s on 4 vCPUs (AMD EPYC).", "Our DFT code, HSE06 single point (8 atoms, 100 k-points): 77 s on 16 vCPUs (AMD EPYC).", "Our DFT code, r²SCAN single point with band energies (8 atoms, 135 k-points, bands at 4 k-points): 17 s on 4 vCPUs (AMD EPYC).", "Our DFT code, r²SCAN DFPT permittivity and Born charges with their ground state (8 atoms, 48 k-points): 1.9 min on 16 vCPUs (AMD EPYC).", "Our DFT code, r²SCAN DFPT Γ-point phonons with their ground state (8 atoms, 48 k-points): 12 min on 16 vCPUs (AMD EPYC).", "pydefect, finite-size charge corrections, 141 runs: 1 to 3 s each on 4 vCPUs, summing to 4.6 min.", "Its runs, timed or not, include those on the perfect crystal, and any on an element, but not those behind its hull of competing phases."]}}